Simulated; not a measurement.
{"material": "an amorphous solid of 5.0% Li₂O, 95.0% GeO₂ by moles", "nominal_atomic_percent": {"Ge": 31.67, "Li": 3.33, "O": 65.0}, "how_its_cells_were_made": "The learned potential PET-MAD-S 1.6 cooled 6 melts of about 100 atoms (starting temperature 3500 to 4000 K) at 97 to 110 K/ps, with its pressure corrected to DFT's, to 45% of their starting temperature, and then to 300 K in a few ps. VASP, in r²SCAN+rVV10 without spin, then relaxed each glass's atoms and volume at 0 K. Springs kept the hot anions from pairing. So fast a quench leaves more disorder than a real glass has, and the composition may really crystallise or unmix.", "cells": 6, "density": {"method": "The volume that VASP's r²SCAN+rVV10 gave after the learned potential's quench.", "known_error": "It was 4% from the measured density (root mean square) in 45 oxide glasses and dense films.", "caution": "Some of these results are doubtful; see the notes after them.", "g_per_cm3": 3.62, "notes_on_the_results": {"caution": ["In cell 2, 8.6% of the volume lies over 2.2 Å from any atom, where another cell of this glass has 3%. Such holes can put the density, the conductivity and the dielectric constants far under a dense film's."]}}, "thermal_conductivity": {"method": "Calculated by the harmonic theory of Allen and Feldman, in r²SCAN+rVV10 without spin, by our plane-wave PAW DFT code. That relaxed each cell's atoms again at its volume, to 0.003 eV/Å, and found its force constants by perturbation theory, at 500 eV and Γ. They were interpolated to 4×4×4 wavevectors, with the long-ranged forces of the Born charges. A mode's diffusivity sums its couplings to the others by the heat flux, and we gave that sum's delta function a Gaussian's standard deviation of 1 to 1.1 meV, which is four spacings of the lower half of the modes. The modes have Bose–Einstein statistics, and the structure is frozen at every temperature. Anharmonicity, the long free paths of sound waves, any electrons' heat and a film's interfaces are left out.", "known_error": "It usually reads low, and it failed its check on films. For about 55 bulk oxide glasses at room temperature, it gave a median 0.8 of the measured value, and 0.65 to 1.1 for eight in ten. About a quarter of those were measured as diffusivities, which we multiplied by our own heat capacities. For 19 oxide and nitride films the median was 0.8 too, but that range was 0.5 to 1.6, and it predicted the changes between one laboratory's films no better than assuming none. In–Zn and In–Ga–Zn oxides read 0.45 to 0.75, and no oxide of Hf or Zr could be checked. Other temperatures are nearly unchecked, and the cold values can be much lower still, as Si₃N₄'s was at 100 K.", "numerical_tests": "In tests on three to fourteen oxide cells each, other k-points, a higher cutoff or HSE06 moved the value at 300 K by under 2%. Twice the atoms moved Al₂O₃'s by 2%, and SiO₂'s by −1 ± 8%. VASP's force constants, with our own sum, agreed within 3% in two cells.", "at_300_k_w_per_m_k": 0.573, "its_standard_error_over_the_cells": 0.01, "by_cell_at_300_k_w_per_m_k": {"1": 0.62, "2": 0.556, "3": 0.531, "4": 0.608, "5": 0.565, "6": 0.559}, "thermal_diffusivity_at_300_k_mm2_per_s": 0.303, "by_temperature_w_per_m_k": {"100 K": 0.358, "150 K": 0.452, "200 K": 0.508, "250 K": 0.546, "300 K": 0.573, "400 K": 0.609, "500 K": 0.631, "600 K": 0.645}}, "minimum_thermal_conductivity": {"method": "Cahill and Pohl's formula, for comparison, with the speeds of sound from Voigt's averages of VASP's r²SCAN+rVV10 elastic constants. For those a learned potential proposed how the ions follow a strain.", "known_error": "For about 75 oxides and nitrides, the value at 300 K was a median 1.0 times the measured one, and 0.7 to 1.6 for eight in ten. Such cells' Young's moduli average about a fifth under the measured ones, so the speeds are probably a tenth low.", "longitudinal_and_transverse_speeds_km_per_s": [3.77, 2.29], "at_300_k_w_per_m_k": 0.71, "at_high_temperature_w_per_m_k": 0.75}, "thermodynamics": {"method": "Our harmonic sums over the same r²SCAN+rVV10 modes of our DFT code, at constant volume.", "known_error": "They weren't checked against measurements. They leave out anharmonicity, expansion, the glass transition and the configurational entropy.", "heat_capacity_j_per_g_k": {"100 K": 0.228, "150 K": 0.33, "200 K": 0.409, "250 K": 0.472, "300 K": 0.522, "400 K": 0.592, "500 K": 0.635, "600 K": 0.663}, "vibrational_entropy_at_300_k_j_per_k_and_mole_of_atoms": 19.3, "zero_point_energy_mev_per_atom": 78.5}, "vibrations": {"method": "Our sums over the same harmonic r²SCAN+rVV10 modes and Allen–Feldman diffusivities of our DFT code, with the cells pooled. A participation ratio is 1 where all atoms share a mode's energy equally.", "known_error": "They weren't checked against measurements. In four cells of various glasses, VASP's wavenumbers agreed within about 5 cm⁻¹ (root mean square). So small a cell describes the lowest band poorly, and overstates a localised mode's participation ratio.", "columns": ["per cent of the modes", "their mean diffusivity in mm²/s", "per cent of the conductivity at 300 K", "their mean participation ratio at Γ", "per cent of the infrared intensity at Γ, by the Born charges of every cell"], "by_wavenumber_per_cm": {"0 to 100": [10.4, 0.608, 29.5, 0.43, 0.3], "100 to 200": [16.9, 0.418, 31.6, 0.46, 2.6], "200 to 300": [18.0, 0.306, 22.9, 0.44, 9.9], "300 to 400": [10.8, 0.179, 7.4, 0.35, 6.2], "400 to 500": [6.2, 0.062, 1.2, 0.15, 4.3], "500 to 600": [11.2, 0.099, 3.0, 0.2, 10.5], "600 to 700": [5.2, 0.063, 0.8, 0.11, 5.7], "700 to 800": [4.3, 0.073, 0.5, 0.09, 18.7], "800 to 900": [9.1, 0.166, 2.1, 0.18, 33.5], "900 to 1000": [7.0, 0.13, 1.0, 0.12, 7.2], "1000 to 1100": [0.9, 0.031, 0.0, 0.03, 1.2]}}, "dielectric_response": {"method": "Perturbation theory in r²SCAN+rVV10 by our DFT code, on a shifted 2×2×2 mesh, with the ions' part from the harmonic modes at Γ. One soft mode can dominate that part in a cell, so these are medians over every cell.", "known_error": "These weren't themselves checked against measurements. In 356 oxide cells both constants were a median 2% above those of a method in VASP, whose static constant erred by about 25% against measured oxides. That one was 1.6 to 1.8 times too high for five of nine films with much La or Zr, and only 0.4 to 0.6 of the four highest measured constants, those of Nb₂O₅, SrTa₂O₆, LaLuO₃ and a bismuth borate.", "electronic_dielectric_constant": 2.63, "static_dielectric_constant": 6.34, "mean_born_charges_e": {"Ge": 3.25, "Li": 1.08, "O": -1.64}}, "run_times": ["r²SCAN+rVV10 relaxation, perturbation theory with a field and Allen–Feldman sums in our DFT code, 6 runs (99 to 102 atoms): 604 to 789 s each on 16 vCPUs (AMD EPYC)."]}